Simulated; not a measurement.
{"formula": "Mg2RhPt", "space_group": "P4/mmm", "property": "Bader charges", "method": {"name": "r²SCAN, with Bader's analysis of the density", "program": "our DFT code", "known_error": "In our tests on over 100 crystals, our DFT code's and VASP's mean charges of an element differed by 0.01 e in the median, and by about 0.3 e at most, in perchlorates, where our DFT code's match a calculation with all the electrons."}, "notes": ["A Bader charge is not an oxidation state: in a salt it's usually smaller, and in an alloy it also counts how the atoms share the space.", "Our own script averages the atoms' charges, and gives any maximum of the density on a bond between two like atoms of a non-metal or metalloid to those atoms.", "Electrons between the atoms, as in an electride, count as an atom's unless the density has a maximum there.", "The values leave out spin–orbit coupling."], "structure": {"cell": {"a": 4.353, "c": 3.169}, "sites": [["Mg", "2e", 0, 0.5, 0.5], ["Rh", "1a", 0, 0, 0], ["Pt", "1c", 0.5, 0.5, 0]], "relaxed_in": "r²SCAN", "starting_structure": "a calculated one from the Open Quantum Materials Database"}, "values": {"mean_charges_e": {"Mg": 1.61, "Rh": -1.41, "Pt": -1.81}, "mean_basin_volumes_Å3": {"Mg": 5.0, "Rh": 23.6, "Pt": 26.3}}, "ground_state": {"method": "r²SCAN", "program": "our DFT code", "energy_above_hull_meV_per_atom": 15, "magnetic_order": "none"}, "notes_on_the_results": {"notes": ["The remaining notes are on the crystal's structure and ground state.", "The crystal lies 15 meV per atom above another structure of this formula, one from the Materials Project in space group Fm-3m."]}, "run_times": {"this_property": ["Our DFT code, r²SCAN single point with Bader charges (4 atoms, 3,388 k-points): 19 s on 4 vCPUs (Intel Xeon)."]}}